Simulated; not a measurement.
{"material": "amorphous La₂O₃", "defect": "interstitial Co", "method": "These results are calculated by density functional theory, in the hybrid HSE06 unless a key names another functional. The film is modelled by 6 periodic cells, with no surface, which were chosen from 9 for a low energy and a wide gap. First the learned potential PET-MAD-S 1.6 quenched them from the melt at about 400 K/ps, with springs to keep hot anions from pairing. r²SCAN then aged each by keeping whichever of over 100 local disturbances lowered it, and r²SCAN+rVV10 relaxed it to zero stress. Plain r²SCAN then relaxed its atoms once more. Each site is a random hollow of a cell. The film only relaxes about the defect, and isn't melted or annealed with it, so an impurity that was there during growth may be bonded otherwise. The search can move the defect by a bond or more, and to another place at each charge. Our plane-wave PAW DFT code relaxed each charge at fixed volume and spin, first in r²SCAN (500 eV) from distorted starts and from the neighbouring charges' structures, and then in HSE06 (450 eV) from the best of those, and at some sites also from the bond that two holes make in the cell with nothing added, at Γ. Spin–orbit coupling and zero-point motion are left out. Charged cells have Kumagai and Oba's correction, and vertical levels that of Gake et al., both in our own code, with the film's dielectric constants from perturbation theory in r²SCAN, at Γ in one to three of its cells. A carrier that is trapped away from the defect gets a point charge of its own, even in a neutral cell. Where such a neutral has one pair and no spin, the defect's point charge is shifted by the dipole of the ions' moves. With a distant carrier the correction is rough, and can be off by more than the error stated below.", "known_error": "In our tests, mostly on vacancies, H and main-group guests in oxides and nitrides, a site's thermodynamic level in HSE06 moved by 0.05 eV in VASP at the same structures (root mean square), by 0.2 in a cell four times as large, and by 0.2 with 60% more starts, which moved a mean of six sites by 0.1. Most hardly moved, and a few by 1 eV or more. Those starts moved HSE06's vertical levels by 0.4 eV, and formation energies in both HSE06 and r²SCAN by 0.2, apart from two sites in Si₃N₄. Where we compared them, HSE06's gaps of such cells lay from about 1.5 eV under measured ones (SiO₂ and AlN) to about 1 over (Nb₂O₅), so whether a level near an edge is in a real film's gap isn't settled.", "check_against_measurements": "In HSE06, eleven vertical levels in amorphous oxides were 0.9 eV from measured absorption, photoemission and detrapping energies (root mean square), which misses our bar of 0.6, though an absorption also has the attraction that these leave out. The error in a change was 1.2 eV, against 2.1 for predicting none. HSE06's thermodynamic levels in two silicate glasses failed against redox potentials in melts: under 80% of pairs were in order, and changes were worse than predicting none. A melt compensates each charge and these cells don't, and the errors follow the defect's charge, by about 1 eV for each unit.", "definitions": "A level is the Fermi level at which two relaxed charges are equal in energy, whatever barrier lies between them. A vertical level keeps the atoms of its first charge, and has no attraction between electron and hole. Each method's edges are its own highest filled and lowest empty levels of the same cell with nothing added. They can be tail states, and they and the film's own traps can lie on the miscoordinated atoms that a fast quench leaves. U is the level at which a charge gains an electron less that at which it loses one. It is given only at sites where every carrier is on or beside the defect, and the spin on the Co changes in both steps with no bond between anions made or broken, so its mean needn't be the difference of the mean levels. A carrier counts as spread if under about half of it lies in a sphere of 15 atoms' volume. So small a cell can't hold a shallow, hydrogen-like state. A state with no unpaired electron is spin-restricted. Each method has its own state of each charge, which is the lowest that it found before any correction, except that one with a spread carrier has to be 0.7 eV lower to count, and one with a carrier trapped elsewhere 0.5 eV. Charges that weren't tried can be lower, as the film itself can trap further carriers. A bond is any contact within 0.45 Å of the covalent radii's sum that no third atom bridges at over 80°. But two cations, or two anions, that have two N or O neighbours in common count as bonded only if they share a filled orbital near the gap. Formation energies have the Fermi level at the method's own valence edge, and exchange atoms with fcc Co. They leave out what the glass itself gained, where undoing the defect shows a gain. If the Co held all the change, its formal valence would be the charge. An atom's spin or share is that in its Voronoi cell. Where a state lists contacts between the film's cations, two that have an N or O neighbour in common appear only if they share a filled orbital near the gap. A real bond can be missing from that list.", "charges_tried": ["+4", "+3", "+2", "+1", "0"], "site": "3 of 6", "place_angstrom": [4.55, 7.73, 9.53], "the_host_cells_atoms_by_number_of_bonds_in_r2scan": {"La": {"5": 4, "6": 26, "7": 11, "8": 1}, "O": {"3": 3, "4": 49, "5": 10, "6": 1}}, "structure_before_relaxing_made_from_the_r2scan_host": {"lattice_angstrom": [[12.016, 0.162, -0.108], [0.164, 12.496, -0.089], [-0.107, -0.09, 12.37]], "positions_angstrom": {"La1": [8.09, 1.04, 2.44], "La2": [10.42, 8.41, 5.29], "La3": [-0.1, 2.39, 2.33], "La4": [3.98, 11.62, 10.92], "La5": [6.99, 3.82, 8.95], "La6": [6.84, 1.63, 11.67], "La7": [10.46, 0.33, 5.22], "La8": [6.87, 6.96, 11.58], "La9": [8.24, 8.17, 2.29], "La10": [6.95, 2.65, 5.37], "La11": [9.88, 7.03, 9.17], "La12": [1.73, 8.96, 7.64], "La13": [0.61, 5.46, 6.5], "La14": [4.09, 5.59, 7.23], "La15": [5.44, 10.59, 2.0], "La16": [4.31, 4.54, 11.42], "La17": [10.5, 10.83, 1.85], "La18": [5.06, 8.24, 4.88], "La19": [2.74, 5.06, 3.24], "La20": [1.53, 2.1, 5.25], "La21": [10.28, 0.56, 11.14], "La22": [1.36, 2.12, 11.33], "La23": [0.82, 9.83, 11.17], "La24": [10.09, 4.97, 3.71], "La25": [1.81, 8.53, 3.94], "La26": [10.39, 3.1, 8.25], "La27": [7.29, 0.26, 8.06], "La28": [10.23, 10.38, 8.37], "La29": [7.69, 10.49, 11.68], "La30": [0.91, -0.04, 8.38], "La31": [6.61, 9.13, 8.41], "La32": [4.17, 1.62, 1.96], "La33": [3.94, 2.12, 8.11], "La34": [3.46, 7.8, 0.71], "La35": [1.84, 11.6, 1.88], "La36": [6.62, 4.45, 1.97], "La37": [7.77, 6.21, 6.21], "La38": [7.89, 10.69, 4.97], "La39": [4.38, 11.75, 5.57], "La40": [9.56, 4.2, 12.11], "La41": [11.58, 7.22, 1.03], "La42": [1.01, 6.06, 10.17], "O43": [9.82, 9.05, 0.65], "O44": [1.26, 7.61, 11.94], "O45": [11.86, 8.51, 9.18], "O46": [8.92, 2.59, 10.29], "O47": [5.72, 7.41, 7.06], "O48": [6.34, 10.86, 6.94], "O49": [0.58, 9.56, 2.28], "O50": [10.22, 6.06, 5.81], "O51": [6.15, 2.35, 3.12], "O52": [3.91, 8.79, 2.81], "O53": [0.32, 0.38, 3.64], "O54": [2.62, 3.73, 6.58], "O55": [11.26, 2.4, 12.38], "O56": [11.62, 11.53, 9.78], "O57": [3.37, 6.47, 4.98], "O58": [8.02, 0.51, 4.67], "O59": [4.53, 4.22, 9.1], "O60": [2.13, 6.62, 8.14], "O61": [2.72, 0.95, 9.76], "O62": [5.93, 1.59, 9.54], "O63": [8.09, 8.43, 10.17], "O64": [5.25, 2.86, 0.33], "O65": [6.81, 4.64, 11.18], "O66": [5.87, 10.48, 10.16], "O67": [5.72, 10.38, 4.26], "O68": [11.59, 5.16, 8.44], "O69": [8.32, 2.35, 7.31], "O70": [7.88, 10.73, 2.4], "O71": [11.08, 4.86, 1.6], "O72": [0.34, 4.13, 4.52], "O73": [11.8, 1.82, 9.55], "O74": [8.12, 6.11, 1.14], "O75": [1.67, 6.81, 2.33], "O76": [3.26, 9.58, 5.79], "O77": [7.74, 4.77, 4.2], "O78": [6.17, 4.46, 6.73], "O79": [0.59, 7.74, 5.82], "O80": [8.89, 12.37, 12.69], "O81": [10.71, 6.13, 11.22], "O82": [5.46, 1.21, 6.56], "O83": [3.86, 12.18, 3.16], "O84": [8.54, 5.4, 8.36], "O85": [1.99, 4.29, 11.29], "O86": [2.57, 0.61, 6.73], "O87": [9.27, 11.73, 6.82], "O88": [14.35, 10.63, 9.37], "O89": [2.57, 0.74, 0.43], "O90": [5.75, -0.14, 0.42], "O91": [3.02, 10.16, 12.54], "O92": [4.43, 5.47, 1.65], "O93": [7.6, 8.12, 4.58], "O94": [12.02, 11.83, 0.25], "O95": [8.65, 11.66, 9.81], "O96": [4.6, 6.82, 11.29], "O97": [10.21, 10.54, 4.2], "O98": [9.96, 2.22, 3.42], "O99": [6.44, 8.77, 0.72], "O100": [10.35, 7.37, 3.17], "O101": [0.09, 10.6, 7.09], "O102": [2.34, 2.74, 2.95], "O103": [8.15, 2.97, 0.99], "O104": [11.69, 1.76, 6.62], "O105": [8.92, 8.48, 7.31], "Co106": [4.55, 7.73, 9.53]}}, "gap_in_hse06_ev": 4.67, "gap_in_r2scan_ev": 3.67, "levels": [{"charges": "+4/+3", "above_valence_edge_in_hse06_ev": 0.81, "below_conduction_edge_in_hse06_ev": 3.85, "above_valence_edge_in_r2scan_ev": -0.09, "notes_on_hse06": ["Here a carrier lies mainly on the film's atoms beyond the defect's first neighbours at charge +4, in a trap that the film has anyway or that the defect made."]}, {"charges": "+3/+2", "above_valence_edge_in_hse06_ev": 1.17, "below_conduction_edge_in_hse06_ev": 3.49, "above_valence_edge_in_r2scan_ev": 0.73}, {"charges": "+2/+1", "above_valence_edge_in_hse06_ev": 2.78, "below_conduction_edge_in_hse06_ev": 1.88, "above_valence_edge_in_r2scan_ev": 2.05}, {"charges": "+1/0", "above_valence_edge_in_hse06_ev": 4.13, "below_conduction_edge_in_hse06_ev": 0.54, "above_valence_edge_in_r2scan_ev": 3.21}], "vertical_levels": [{"from_charge": "+3", "to_charge": "+2", "above_valence_edge_in_hse06_ev": 2.33, "below_conduction_edge_in_hse06_ev": 2.33}, {"from_charge": "+2", "to_charge": "+3", "above_valence_edge_in_hse06_ev": 0.06, "below_conduction_edge_in_hse06_ev": 4.6}, {"from_charge": "+2", "to_charge": "+1", "above_valence_edge_in_hse06_ev": 4.21, "below_conduction_edge_in_hse06_ev": 0.45}, {"from_charge": "+1", "to_charge": "+2", "above_valence_edge_in_hse06_ev": 1.03, "below_conduction_edge_in_hse06_ev": 3.64}, {"from_charge": "0", "to_charge": "+1", "above_valence_edge_in_hse06_ev": 3.17, "below_conduction_edge_in_hse06_ev": 1.49}], "u_by_charge_in_hse06_ev": {"+2": 1.61, "+1": 1.35}, "states_in_hse06": [{"charge": "+4", "unpaired_electrons": 3, "carriers": "some trapped elsewhere in the film", "lowest_of_the_charges_tried_at_fermi_levels": "below 0.81 eV", "formation_energy_in_r2scan_ev": -3.88, "correction_included_in_hse06_ev": 1.21, "bonds_of_the_added_Co": "O at 1.78, O at 1.84, O at 1.94 Å", "new_bonds_between_anions": ["O98–O103 at 1.45 Å"], "atoms_with_most_spin": [{"atom": "Co106", "spin": 2.58}, {"atom": "O96", "spin": 0.18, "from_the_added_atom_angstrom": 1.8, "bonds": "Co at 1.78, La at 2.38, La at 2.41 Å"}, {"atom": "O66", "spin": 0.13, "from_the_added_atom_angstrom": 1.8, "bonds": "Co at 1.84, La at 2.47, La at 2.48, La at 2.55 Å"}, {"atom": "O99", "spin": 0.13, "from_the_added_atom_angstrom": 1.9, "bonds": "Co at 1.94, La at 2.53, La at 2.56, La at 2.56, La at 2.85 Å"}], "trapped_pairs": [{"what": "two holes, in a new bond", "mainly_on": [{"atom": "O98", "from_the_added_atom_angstrom": 7.7, "bonds": "O at 1.46, La at 2.58, La at 2.79, La at 2.89 Å"}, {"atom": "O103", "from_the_added_atom_angstrom": 6.9, "bonds": "O at 1.46, La at 2.45, La at 2.49, La at 2.53, La at 2.54 Å"}]}], "other_minima": [{"uncorrected_energy_over_this_in_hse06_ev": 0.51, "unpaired_electrons": 5, "carriers": "on or beside the defect"}, {"uncorrected_energy_over_this_in_hse06_ev": 0.92, "unpaired_electrons": 3, "carriers": "on or beside the defect"}], "unpaired_electrons_tried_in_either_method": [1, 3, 5], "starts": {"HSE06": 3, "r²SCAN": 29}, "largest_force_ev_per_angstrom": 0.027, "relaxed_positions_of_atoms_that_moved_over_0.15_angstrom": {"La1": [7.76, 0.67, 2.35], "La3": [-0.01, 2.57, 2.35], "La7": [10.65, -0.09, 5.41], "La8": [7.89, 6.81, 11.44], "La11": [10.03, 6.96, 8.8], "La16": [4.5, 4.7, 11.43], "La22": [1.52, 2.2, 11.26], "La24": [10.0, 5.15, 3.65], "La26": [10.5, 2.91, 8.25], "La28": [10.12, 10.37, 8.49], "La29": [7.84, 10.45, 11.69], "La31": [6.75, 8.99, 8.35], "La34": [3.18, 7.75, 0.83], "La40": [9.75, 4.05, 12.15], "O44": [1.07, 7.56, 11.95], "O50": [10.12, 6.09, 5.92], "O53": [0.07, 0.52, 3.56], "O55": [11.49, 2.4, 12.39], "O58": [8.32, 0.54, 4.52], "O63": [8.48, 8.73, 10.05], "O65": [6.95, 4.69, 11.26], "O66": [5.72, 10.07, 10.33], "O70": [7.74, 10.68, 2.35], "O71": [11.23, 4.95, 1.59], "O72": [0.03, 3.94, 4.56], "O74": [8.32, 6.02, 1.3], "O80": [9.03, 12.27, 12.78], "O81": [10.2, 6.16, 11.17], "O84": [7.99, 6.01, 8.65], "O85": [2.17, 4.38, 11.21], "O94": [12.03, 11.68, 0.19], "O95": [8.55, 11.83, 9.87], "O96": [4.23, 7.06, 11.17], "O97": [10.11, 10.43, 4.16], "O98": [9.22, 2.79, 2.16], "O99": [6.59, 8.65, 0.32], "O101": [-0.02, 10.64, 6.98], "O103": [8.27, 2.79, 1.06], "O104": [11.72, 1.61, 6.69], "Co106": [5.26, 8.5, 11.19]}}, {"charge": "+3", "unpaired_electrons": 4, "carriers": "on or beside the defect", "lowest_of_the_charges_tried_at_fermi_levels": "above 0.81 eV and below 1.17 eV", "formation_energy_in_r2scan_ev": -3.97, "correction_included_in_hse06_ev": 0.79, "bonds_of_the_added_Co": "O at 1.74, O at 1.76, O at 1.79 Å", "atoms_with_most_spin": [{"atom": "Co106", "spin": 2.96}, {"atom": "O96", "spin": 0.35, "from_the_added_atom_angstrom": 1.7, "bonds": "Co at 1.74, La at 2.47, La at 2.48 Å"}, {"atom": "O99", "spin": 0.34, "from_the_added_atom_angstrom": 1.8, "bonds": "Co at 1.79, La at 2.65, La at 2.69, La at 2.71, La at 2.91 Å"}, {"atom": "O66", "spin": 0.33, "from_the_added_atom_angstrom": 1.8, "bonds": "Co at 1.76, La at 2.48, La at 2.58, La at 2.73 Å"}], "unpaired_electrons_tried_in_either_method": [0, 2, 4], "starts": {"HSE06": 1, "r²SCAN": 26}, "largest_force_ev_per_angstrom": 0.03, "relaxed_positions_of_atoms_that_moved_over_0.15_angstrom": {"La1": [8.22, 1.16, 2.43], "La4": [3.83, 11.64, 10.98], "La5": [7.04, 3.97, 8.94], "La6": [6.8, 1.55, 11.55], "La8": [8.06, 6.85, 11.31], "La9": [8.09, 8.02, 2.3], "La11": [10.08, 6.93, 8.6], "La16": [4.44, 4.72, 11.41], "La17": [10.44, 10.64, 1.81], "La26": [10.49, 2.93, 8.26], "La27": [7.32, 0.37, 7.96], "La31": [6.79, 9.0, 8.26], "La34": [3.1, 7.72, 0.89], "La36": [6.65, 4.45, 1.81], "La37": [7.65, 6.24, 6.08], "La40": [9.68, 4.0, 12.13], "La41": [11.43, 7.09, 1.1], "O43": [9.65, 8.83, 0.61], "O44": [1.0, 7.53, 12.01], "O50": [10.13, 6.09, 5.99], "O55": [11.4, 2.32, 12.44], "O62": [5.99, 1.71, 9.44], "O63": [8.42, 8.83, 9.99], "O64": [5.19, 2.87, 0.18], "O65": [6.82, 4.86, 11.17], "O66": [5.55, 9.88, 10.21], "O69": [8.34, 2.52, 7.28], "O70": [7.72, 10.41, 2.27], "O74": [8.34, 5.98, 1.13], "O75": [1.57, 6.74, 2.44], "O80": [9.0, 12.24, 12.84], "O81": [10.29, 6.1, 11.07], "O84": [8.0, 6.1, 8.65], "O90": [5.78, -0.33, 0.14], "O93": [7.43, 8.1, 4.55], "O94": [11.98, 11.64, 0.26], "O95": [8.42, 11.92, 9.93], "O96": [4.08, 7.16, 11.09], "O98": [9.97, 2.37, 3.39], "O99": [6.44, 8.56, 0.22], "O103": [8.11, 2.89, 0.84], "O105": [8.96, 8.61, 7.09], "Co106": [5.19, 8.49, 11.22]}}, {"charge": "+2", "unpaired_electrons": 3, "carriers": "on or beside the defect", "lowest_of_the_charges_tried_at_fermi_levels": "above 1.17 eV and below 2.78 eV", "formation_energy_in_r2scan_ev": -3.24, "correction_included_in_hse06_ev": 0.4, "bonds_of_the_added_Co": "O at 1.79, O at 1.85, O at 1.92 Å", "atoms_with_most_spin": [{"atom": "Co106", "spin": 2.58}, {"atom": "O96", "spin": 0.17, "from_the_added_atom_angstrom": 1.8, "bonds": "Co at 1.79, La at 2.40, La at 2.40 Å"}, {"atom": "O99", "spin": 0.13, "from_the_added_atom_angstrom": 1.9, "bonds": "Co at 1.92, La at 2.54, La at 2.57, La at 2.62, La at 2.88 Å"}, {"atom": "O66", "spin": 0.12, "from_the_added_atom_angstrom": 1.9, "bonds": "Co at 1.85, La at 2.43, La at 2.50, La at 2.57 Å"}], "unpaired_electrons_tried_in_either_method": [1, 3], "starts": {"HSE06": 2, "r²SCAN": 19}, "largest_force_ev_per_angstrom": 0.04, "relaxed_positions_of_atoms_that_moved_over_0.15_angstrom": {"La5": [7.04, 3.96, 8.94], "La8": [7.93, 6.86, 11.35], "La9": [8.07, 8.06, 2.28], "La11": [10.05, 6.96, 8.71], "La16": [4.42, 4.72, 11.41], "La17": [10.43, 10.67, 1.83], "La26": [10.49, 2.95, 8.27], "La31": [6.75, 9.03, 8.32], "La34": [3.13, 7.74, 0.85], "La37": [7.67, 6.26, 6.11], "La40": [9.65, 4.02, 12.14], "La41": [11.42, 7.11, 1.09], "O43": [9.68, 8.87, 0.64], "O44": [0.99, 7.54, 12.0], "O50": [10.14, 6.09, 5.98], "O63": [8.47, 8.8, 9.99], "O65": [6.83, 4.81, 11.19], "O66": [5.65, 9.99, 10.26], "O69": [8.35, 2.52, 7.29], "O70": [7.76, 10.47, 2.33], "O74": [8.31, 5.99, 1.16], "O80": [8.97, 12.26, 12.82], "O81": [10.21, 6.14, 11.11], "O84": [7.98, 6.08, 8.64], "O90": [5.75, -0.27, 0.24], "O93": [7.43, 8.1, 4.54], "O94": [11.97, 11.66, 0.26], "O95": [8.46, 11.88, 9.89], "O96": [4.02, 7.07, 11.11], "O99": [6.53, 8.61, 0.24], "O100": [10.2, 7.35, 3.19], "O103": [8.1, 2.89, 0.87], "O105": [8.96, 8.61, 7.1], "Co106": [5.18, 8.43, 11.14]}}, {"charge": "+1", "unpaired_electrons": 2, "carriers": "on or beside the defect", "lowest_of_the_charges_tried_at_fermi_levels": "above 2.78 eV and below 4.13 eV", "formation_energy_in_r2scan_ev": -1.2, "correction_included_in_hse06_ev": 0.19, "bonds_of_the_added_Co": "O at 1.79, O at 1.81, La at 3.46 Å", "atoms_with_most_spin": [{"atom": "Co106", "spin": 1.95}], "other_minima": [{"uncorrected_energy_over_this_in_hse06_ev": 0.14, "unpaired_electrons": 2}], "unpaired_electrons_tried_in_either_method": [0, 2, 4], "starts": {"HSE06": 3, "r²SCAN": 25}, "largest_force_ev_per_angstrom": 0.018, "relaxed_positions_of_atoms_that_moved_over_0.15_angstrom": {"La1": [8.35, 1.25, 2.45], "La3": [0.18, 2.49, 2.29], "La4": [3.99, 11.46, 10.75], "La6": [6.75, 1.47, 11.67], "La7": [10.67, 0.0, 5.43], "La8": [7.66, 6.95, 11.64], "La11": [10.07, 6.91, 9.07], "La20": [1.51, 2.18, 5.39], "La31": [6.84, 9.05, 8.22], "La32": [4.13, 1.7, 2.08], "La34": [3.27, 7.72, 0.81], "La38": [7.84, 10.83, 4.85], "La40": [9.58, 4.05, 12.23], "La42": [1.39, 6.22, 10.11], "O43": [9.65, 8.99, 0.64], "O44": [1.06, 7.63, 11.99], "O49": [0.55, 9.67, 2.42], "O54": [2.61, 3.77, 6.74], "O58": [8.32, 0.6, 4.67], "O60": [2.22, 6.73, 8.02], "O63": [8.36, 8.57, 10.06], "O64": [5.11, 2.75, 0.23], "O65": [6.79, 4.9, 11.17], "O66": [5.61, 9.82, 10.13], "O68": [11.74, 5.2, 8.55], "O71": [11.28, 4.92, 1.54], "O74": [8.24, 5.98, 1.37], "O81": [10.0, 6.21, 11.34], "O83": [3.87, 12.15, 3.0], "O84": [8.65, 5.29, 8.31], "O87": [9.18, 11.52, 6.83], "O89": [2.06, 1.26, 0.95], "O90": [5.73, -0.44, 0.06], "O91": [2.9, 10.32, 12.48], "O95": [8.48, 11.64, 9.81], "O96": [3.72, 6.87, 10.94], "O98": [10.06, 2.61, 3.04], "O99": [6.57, 8.66, 0.63], "O101": [0.0, 10.75, 7.03], "O102": [2.63, 2.84, 3.34], "O103": [7.96, 2.96, 0.88], "O105": [9.05, 8.32, 7.31], "Co106": [4.71, 8.29, 10.44]}}, {"charge": "0", "unpaired_electrons": 1, "carriers": "on or beside the defect", "lowest_of_the_charges_tried_at_fermi_levels": "above 4.13 eV", "formation_energy_in_r2scan_ev": 2.01, "bonds_of_the_added_Co": "O at 1.84, O at 1.94, La at 3.28 Å", "atoms_with_most_spin": [{"atom": "Co106", "spin": 1.43}, {"atom": "La31", "spin": -0.13, "from_the_added_atom_angstrom": 3.0, "bonds": "O at 2.35, O at 2.35, O at 2.37, O at 2.44, O at 2.57 Å"}, {"atom": "La8", "spin": -0.11, "from_the_added_atom_angstrom": 3.3, "bonds": "O at 2.30, O at 2.41, O at 2.43, O at 2.45, O at 2.52, O at 3.14, Co at 3.28 Å"}], "other_minima": [{"uncorrected_energy_over_this_in_hse06_ev": -0.14, "unpaired_electrons": 3, "carriers": "some trapped elsewhere in the film"}, {"uncorrected_energy_over_this_in_hse06_ev": 0.11, "unpaired_electrons": 1}, {"uncorrected_energy_over_this_in_hse06_ev": 0.12, "unpaired_electrons": 3}], "unpaired_electrons_tried_in_either_method": [1, 3], "starts": {"HSE06": 4, "r²SCAN": 25}, "largest_force_ev_per_angstrom": 0.042, "relaxed_positions_of_atoms_that_moved_over_0.15_angstrom": {"La1": [8.33, 1.22, 2.46], "La3": [0.16, 2.47, 2.28], "La4": [4.0, 11.38, 10.74], "La6": [6.71, 1.5, 11.67], "La7": [10.66, 0.0, 5.43], "La8": [7.6, 6.96, 11.57], "La11": [10.08, 6.9, 9.05], "La16": [4.42, 4.68, 11.44], "La28": [10.12, 10.3, 8.48], "La31": [6.78, 8.97, 8.3], "La34": [3.24, 7.78, 0.77], "La40": [9.55, 4.06, 12.21], "La42": [1.39, 6.22, 10.12], "O44": [1.01, 7.64, 11.99], "O47": [5.83, 7.34, 6.91], "O49": [0.54, 9.69, 2.44], "O54": [2.61, 3.76, 6.74], "O58": [8.3, 0.58, 4.68], "O60": [2.21, 6.72, 8.0], "O63": [8.44, 8.64, 10.05], "O64": [5.1, 2.79, 0.24], "O65": [6.83, 4.82, 11.2], "O66": [5.69, 9.92, 10.16], "O68": [11.74, 5.18, 8.54], "O71": [11.25, 4.91, 1.54], "O74": [8.21, 5.99, 1.35], "O81": [9.98, 6.2, 11.32], "O83": [3.87, 12.14, 2.99], "O84": [8.66, 5.28, 8.3], "O87": [9.18, 11.53, 6.84], "O89": [2.04, 1.27, 0.96], "O90": [5.69, -0.39, 0.11], "O91": [2.88, 10.26, 12.47], "O96": [3.63, 6.89, 10.93], "O98": [10.05, 2.57, 3.06], "O99": [6.6, 8.69, 0.61], "O101": [-0.01, 10.74, 7.02], "O102": [2.63, 2.85, 3.33], "O103": [7.97, 2.94, 0.89], "O105": [9.05, 8.3, 7.3], "Co106": [4.79, 8.22, 10.42]}}]}